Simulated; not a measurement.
{"formula": "PtRhSnO6", "space_group": "P4_2nm", "property": "orbital make-up of the electronic states", "method": {"name": "r²SCAN, with Löwdin's projections of the states", "program": "our DFT code", "known_error": "In our tests on 61 crystals, our DFT code and VASP agreed within 0.05 eV on a centre and 1 point on a share nine times in ten, but another choice of orbitals often changes a share by 10 to 60% of itself, and typically moves a centre by 0.1 eV, or by 0.3 for an early metal's d and 0.7 for a metal's p."}, "notes": ["Our DFT code projects the states on free atoms' orbitals, made orthogonal by Löwdin's method, and our own script averages over energy, so counts and shares are approximate.", "A shell's centre is the mean energy of the middle 80% of its filled states, over all its element's atoms, and its marks are the means around their 10% and 90% points. Its count includes its share of the bonds, so a formally empty shell has one too.", "What a shell has below the lowest energy that is counted, as in the 2s bands of N, O and F, is left out, so its count can be short.", "Energies are from the valence-band top, and states are counted down to −12 eV, or −17 for Sn 5s. A shell may have gaps between its marks, so its centre is a mean and needn't be a level. Weight in a distant band can pull a mark far out, and the centre too.", "The shares of the highest filled and the lowest empty state are means over any states that are degenerate with them. Those within 0.3 eV can differ, since a flatter band nearby can outweigh that state.", "The rest of the states lies in shells that aren't named, such as most elements' outer s, or in no orbital, as between the atoms. Most metals' empty p shells aren't projected on, so their neighbours' counts and shares take in part of that weight.", "These states are calculated without spin–orbit coupling, which would split Pt 5d and Sn 5p.", "The remaining notes are on the crystal's structure and ground state.", "The magnetic orders were compared without spin–orbit coupling, which is strong on Rh, and can change which is lowest.", "r²SCAN can choose the wrong magnetic order, or give one to a crystal that really has none."], "caution": "The crystal's structure or ground state is in some doubt; see the notes after the results.", "structure": {"cell": {"a": 4.592, "c": 9.511}, "sites": [["Pt", "2a", 0, 0, 0], ["Rh", "2a", 0, 0, 0.3359], ["Sn", "2a", 0, 0, 0.6669], ["O", "4c", 0.1866, 0.1866, 0.1681], ["O", "4c", 0.1942, 0.1942, 0.4991], ["O", "4c", 0.1967, 0.1967, 0.8362]], "relaxed_in": "r²SCAN", "starting_structure": "a calculated one from the Alexandria database"}, "values": {"filled_shells": {"Pt 5d": {"electrons_per_atom": 7.5, "centre_eV": -4.27, "lower_mark_eV": -7.5, "upper_mark_eV": -1.0}, "Rh 4d": {"electrons_per_atom": 7.0, "centre_eV": -3.27, "lower_mark_eV": -6.9, "upper_mark_eV": -0.6}, "Sn 5s": {"electrons_per_atom": 0.6, "centre_eV": -7.56, "lower_mark_eV": -8.9, "upper_mark_eV": -2.9}, "Sn 5p": {"electrons_per_atom": 0.8, "centre_eV": -5.43, "lower_mark_eV": -7.7, "upper_mark_eV": -1.9}, "O 2p": {"electrons_per_atom": 4.9, "centre_eV": -4.11, "lower_mark_eV": -7.3, "upper_mark_eV": -1.2}}, "shares_within_0.3_eV_of_the_valence_band_top_percent": {"O 2p": 51, "Rh 4d": 31, "Pt 5d": 15, "Sn 5p": 1, "the rest": 2}, "shares_within_0.3_eV_of_the_conduction_band_bottom_percent": {"O 2p": 44, "Rh 4d": 44, "Pt 5d": 9, "Sn 5p": 1, "the rest": 2}, "shares_of_the_highest_filled_state_percent": {"O 2p": 53, "Rh 4d": 30, "Pt 5d": 15, "Sn 5p": 1, "the rest": 1}, "shares_of_the_lowest_empty_state_percent": {"Rh 4d": 45, "O 2p": 43, "Pt 5d": 8, "Sn 5p": 1, "the rest": 2}}, "ground_state": {"method": "r²SCAN", "program": "our DFT code", "energy_above_hull_meV_per_atom": 48, "magnetic_order": "antiferromagnetic", "kind_of_order_is_decided_in_this_method": false}, "notes_on_the_results": {"notes": ["The remaining notes are on the crystal's structure and ground state.", "The magnetic order is undecided, since the lowest states are too close to rank with confidence.", "The gap depends on the order: in r²SCAN and on the same k-points, another state, with a net moment of 1.0 μB per formula unit, has a gap that is 0.12 eV narrower.", "The ground state's band edges weren't searched for again with spin–orbit coupling, so its gap with that may be too wide.", "Without a U, the gap in r²SCAN of a compound with moments on an open d shell can be several times too narrow."]}, "run_times": {"this_property": ["Our DFT code, r²SCAN single point with density of states (36 atoms, 5×5×5 k-mesh, 9×9×9 k-mesh for the density of states, spin-polarised): 1.9 min on 16 vCPUs (AMD EPYC)."]}}